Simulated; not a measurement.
{"reaction": "[Bi(H₂O)₈]³⁺ + C₂H₃N₃ ⇌ [Bi(C₂H₃N₃)(H₂O)₇]³⁺ + H₂O", "what": "Binding of C₂H₃N₃, to give Bi(III) with 1 × 1,2,4-triazole, at a net charge of +3", "ligand": {"name": "1,2,4-triazole", "as_a_neutral_molecule": "C₂H₃N₃", "SMILES_without_its_movable_protons,_and_with_its_donors_numbered": "c1[n:3]c[n-:1][n:2]1"}, "about": "An equilibrium in water at 25 °C and infinite dilution, of the sort that decides what wet etches, cleans and polishes dissolve and keep in solution. A complex here has one central atom, and is given in its lowest form found, with whatever number of bound waters that has. Ions and ligands are crossed to fill series, so many of these species would really precipitate, polymerise or react further, or form too slowly to be seen, and none of that is considered.", "series": ["Binding of C₂H₃N₃, to give M(III) with 1 × 1,2,4-triazole, at a net charge of +3", "Binding of L, with a charge of 0, to give Bi(III) with 1 × L, at a net charge of +3", "Binding of C₂H₃N₃, to give Bi(III) with n × 1,2,4-triazole, at a net charge of +3"], "method": {"solvent": "There are two models of the water, both inside a continuum. The fuller one gives each solute 12 explicit outer waters, beyond any that are bound to its centre. The other has no outer waters. The continuum has no hydrogen bonds, and hydrates small or highly charged ions too weakly, so without outer waters a reaction that neutralises charge is often too favourable by many powers of ten.", "structures": "The learned potential OrbMol-v2, with a cheap continuum and corrections from DFT, searched the number of bound waters, the donors, the protons' places, the shape and the conformation. The lowest forms were then relaxed in B3LYP-D4 by PySCF, in C-PCM water with SMD's radii, with def2-SVP on H to F, def2-TZVP on heavier atoms (less the main groups' f functions), and diffuse functions on N, chalcogens and halogens. They were ranked by their free energy in ωB97M-V, the main method, less 8 kJ/mol for each bound water, which is our estimate of its gain from outer waters. The lowest was given outer waters, as were any close second and any likely form with one or two more bound waters, which may last only among outer ones. The lowest of those was then taken, by that method and the potential's vibrations, or by DFT's own where those were in doubt. It's used in every method. The model with no outer waters uses the form from which that cluster was begun, which needn't be its own lowest. Except under its clusters, a species is described below as it is with no outer waters.", "outer_waters": "The learned potential searched about 250 arrangements of the outer waters on that form, and B3LYP-D4 relaxed the whole of the likeliest cluster in which the solute keeps its protons and ligands. Its vibrations are from one-sided differences of DFT's forces, less the potential's estimate of their anharmonic error. A solute X has the chemical potential of X(H₂O)₁₂, less that of (H₂O)₁₂ at a twelfth of the liquid's concentration. One minimum so stands for the liquid's many arrangements. Bound waters may come off as it relaxes, which leaves more than 12 outer ones, and those further ones are subtracted at water's own chemical potential. The solute's conformation isn't searched again among the waters, so it may keep an inner hydrogen bond that they would really open. A free ligand, or an ion with only water's ligands, usually has the mean of two or three independent searches. Any CCSD(T) value with outer waters is ωB97M-V's, plus what CCSD(T) changes in the reaction without them, in which each proton is for this counted as H₃O⁺ less H₂O. There is none if a species has another form among the waters.", "free_energies": "All methods share the terms for nuclear motion: a rigid rotor with B3LYP-D4's unscaled harmonic vibrations, from differences of its forces, with Grimme's free-rotor entropy for modes under about 100 cm⁻¹. Small imaginary wavenumbers, which waters' nearly free turns often give, count as real. The terms include the spin's multiplicity and the symmetry number, which for a complex and its clusters is that of its donors on the nearest ideal polyhedron, halved if it's chiral and its ligand isn't. A linear complex has the whole molecule's, if that is larger. Other forms, conformers and orbital degeneracy aren't counted. Solutes are at 1 mol/L, and water is the pure liquid.", "energies": "Final energies are single points by PySCF, in the def2-TZVPD basis with density fitting, in SMD's continuum of water at 25 °C, with SMD18's radii for Br and I and at least 2 Å for each metal. Elements past Kr have def2's scalar-relativistic core potentials, and there is no other relativity, no spin–orbit coupling and no counterpoise correction. The second continuum is C-PCM, with 1.2 times the van der Waals radii (1.32 Å for H, and at least 2.4 Å for metals) and no surface tensions. The values in a vacuum are on the same structures. There most ions with two or more negative charges don't bind their last electrons, which only the basis holds in.", "water": "With outer waters, a water molecule's chemical potential is the step from (H₂O)₁₂ to (H₂O)₁₃, by the means of about 16 searches of each. Without them, it's that of one molecule in the continuum, at 55.34 mol/L.", "properties": "Charges, spins and Wiberg's bond orders are of ωB97M-V's orbitals in SMD, in intrinsic atomic orbitals that are built on the free atoms' Hartree–Fock orbitals. The frontier levels are that calculation's too, where the lowest empty one is often a diffuse state, and the dipole is about the centre of mass.", "tests": "Of 464 species that were searched again with twice the starts, 13 came out over 14 kJ/mol lower with outer waters, which is 2.5 powers of ten in a constant, and 13 as much higher. The largest fall was 25 kJ/mol. Of 925 searches of outer waters on ions that had several, 1 ended over 25 kJ/mol above their middle one, or the lower of two. Such a stray is left out, but wouldn't be noticed in a complex with a ligand, which nearly always has only one. In 189 reactions with no outer waters, ωB97M-V/def2-QZVPPD was 2.9 kJ/mol from the main method on average (4.2% of their free energies' mean size). In 189 reactions with no outer waters, ωB97M-V by Psi4 was 0.9 kJ/mol from the main method on average (1.3% of their free energies' mean size).", "runs": "The runs below include those on rival forms, whose warnings needn't apply to the forms that are used."}, "results": [{"model": "with 12 outer waters", "equation": "[Bi(H₂O)₈]³⁺ + C₂H₃N₃ ⇌ [Bi(C₂H₃N₃)(H₂O)₇]³⁺ + H₂O", "known_error": "Against 553 binding constants that were measured, or follow from measured constants, ωB97M-V's values with 12 outer waters were 2.5 powers of ten off on average (50% of their mean size), with a mean error of +1.8. The other methods' average misses were: PBE0-D3(BJ) 3.3, r²SCAN-D4 2.9, CCSD(T) 2.5 (on 131). Between like-charged cases that differ only in the ion or the ligand, the 2741 changes were off by 67% of their measured mean size, and 92% of the 1754 of a power of ten or more had the right sign. Within one oxidation state, the 2708 changes were off by 67% of their measured mean size, and 92% of the 1736 of a power of ten or more had the right sign. The check of ωB97M-V, whose marks were 2 powers of ten, 50% and 85%, was missed. For the 270 with a ligand that we class, like this one, as binding by one donor, the mean error was +0.3, with a standard deviation of 1.9. For the 3 with this ion, the mean error was +3.4. Too few have this case's charges or this ligand to give an error for those.", "scatter": "Independent searches of one solute's outer waters scatter by about 6 kJ/mol, which here is a standard deviation of about 1.4 in the value.", "log₁₀ K of binding": {"ωB97M-V": 1.2, "PBE0-D3(BJ)": 0.8, "r²SCAN-D4": 0.7}, "agreement": "The 3 methods agree in sign, and span 0.5, or 42% of ωB97M-V's value. They share the structures and the model of the water, whose errors aren't in that spread."}, {"model": "with no outer waters", "equation": "[Bi(H₂O)₈]³⁺ + C₂H₃N₃ ⇌ [Bi(C₂H₃N₃)(H₂O)₇]³⁺ + H₂O", "known_error": "Against 553 binding constants that were measured, or follow from measured constants, ωB97M-V's values with no outer waters were 9.3 powers of ten off on average (185% of their mean size), with a mean error of +9.3. The other methods' average misses were: PBE0-D3(BJ) 10.0, r²SCAN-D4 10.1, LC-ωPBE-D3(BJ) 10.4, CCSD(T) 9.1 (on 188). Between like-charged cases that differ only in the ion or the ligand, the 2741 changes were off by 121% of their measured mean size, and 93% of the 1754 of a power of ten or more had the right sign. Within one oxidation state, the 2708 changes were off by 120% of their measured mean size, and 93% of the 1736 of a power of ten or more had the right sign. The check of ωB97M-V, whose marks were 2 powers of ten, 50% and 85%, was missed. For the 270 with a ligand that we class, like this one, as binding by one donor, the mean error was +6.9, with a standard deviation of 5.1. For the 3 with this ion, the mean error was +9.9. Too few have this case's charges or this ligand to give an error for those.", "log₁₀ K of binding": {"ωB97M-V": -0.4, "PBE0-D3(BJ)": 0.4, "r²SCAN-D4": -0.4, "LC-ωPBE-D3(BJ)": 0.6}, "agreement": "The 4 methods differ in sign, and span 1.0. They share the structures and the model of the water, whose errors aren't in that spread.", "in_another_continuum": {"ωB97M-V in C-PCM": 2.6}}], "free_energy's_parts_kJ_per_mol": {"ωB97M-V energy in a vacuum": -183.9, "ωB97M-V SMD solvation": 166.5, "B3LYP-D4 nuclear motion, with spin and symmetry": 19.7, "total with no outer waters": 2.3, "ωB97M-V change to the model with outer waters": -9.3, "total with 12 outer waters": -7.0}, "species": [{"species": "[Bi(H₂O)₈]³⁺", "spin": "singlet", "coordination_number": 8, "shape": "square antiprismatic", "bonds_to_the_centre": [{"donor": "H₂O", "B3LYP-D4_lengths_Å": [2.504, 2.509, 2.511, 2.514, 2.514, 2.516, 2.525, 2.53], "ωB97M-V_bond_orders": [0.24, 0.24, 0.23, 0.23, 0.23, 0.23, 0.23, 0.23]}], "ωB97M-V_charges_e": {"Bi": 1.86, "H₂O, on average": 0.14}, "most_positive_proton": {"on": "O", "ωB97M-V_charge_e": 0.435, "B3LYP-D4_bond_length_Å": 0.972}, "ωB97M-V_levels_eV": {"highest filled": -11.112, "lowest empty": 0.342}, "ωB97M-V_dipole_D": 4.78, "ωB97M-V_SMD_solvation_energy_kJ_per_mol": -1848.2, "B3LYP-D4_zero_point_energy_kJ_per_mol": 506.8, "B3LYP-D4_symmetric_stretch_of_the_bonds_to_the_centre_cm⁻¹": 307, "symmetry_number": 8, "searched": {"relaxations by the learned potential": 264, "constitutions ranked by DFT": 14, "forms that DFT began to relax": 6}, "other_forms": [{"form": "[Bi(H₂O)₉]³⁺", "spin": "singlet", "shape": "tricapped trigonal prismatic", "donors": {"H₂O": 9}, "free_energy_above_it_with_no_outer_waters_kJ_per_mol": {"ωB97M-V": 1.1, "PBE0-D3(BJ)": 6.5, "r²SCAN-D4": 0.2, "LC-ωPBE-D3(BJ)": 7.2}}, {"form": "[Bi(H₂O)₇]³⁺", "spin": "singlet", "shape": "capped trigonal prismatic", "donors": {"H₂O": 7}, "free_energy_above_it_with_no_outer_waters_kJ_per_mol": {"ωB97M-V": 16.7, "PBE0-D3(BJ)": 12.4, "r²SCAN-D4": 18.5, "LC-ωPBE-D3(BJ)": 12.3}}], "forms_compared_with_outer_waters": {"about": "Each is from its own search, and as DFT left it. Their free energies are by ωB97M-V and the learned potential's vibrations, and are unsure by about 10 kJ/mol. ", "forms": [{"form": "[Bi(H₂O)₈]³⁺", "spin": "singlet", "shape": "square antiprismatic", "donors": {"H₂O": 8}, "free_energy_kJ_per_mol": 0}, {"form": "[Bi(H₂O)₈]³⁺", "spin": "singlet", "shape": "dodecahedral", "donors": {"H₂O": 8}, "free_energy_kJ_per_mol": 7}]}, "its_clusters_with_outer_waters": [{"hydrogen_bonds_given_to_the_outer_waters": 15, "hydrogen_bonds_taken_from_them": 6, "ωB97M-V_charge_on_them_e": 0.73, "B3LYP-D4_bonds_to_the_centre_Å": {"H₂O": [2.469, 2.471, 2.498, 2.564, 2.564, 2.583, 2.588, 2.599]}, "ωB97M-V_chemical_potential_less_that_with_no_outer_waters_kJ_per_mol": -25.7}, {"hydrogen_bonds_given_to_the_outer_waters": 16, "hydrogen_bonds_taken_from_them": 6, "ωB97M-V_charge_on_them_e": 0.73, "B3LYP-D4_bonds_to_the_centre_Å": {"H₂O": [2.464, 2.497, 2.508, 2.54, 2.566, 2.571, 2.582, 2.61]}, "ωB97M-V_chemical_potential_less_that_with_no_outer_waters_kJ_per_mol": -30.3}]}, {"species": "C₂H₃N₃", "spin": "singlet", "the_ligands'_movable_protons_are_on": {"ring N (like atom 1)": 1}, "most_positive_proton": {"on": "N", "ωB97M-V_charge_e": 0.378, "B3LYP-D4_bond_length_Å": 1.02}, "ωB97M-V_most_negative_donor's_charge_e": -0.51, "ωB97M-V_levels_eV": {"highest filled": -10.079, "lowest empty": 1.347}, "ωB97M-V_dipole_D": 4.02, "ωB97M-V_SMD_solvation_energy_kJ_per_mol": -46.5, "B3LYP-D4_zero_point_energy_kJ_per_mol": 157.5, "symmetry_number": 1, "searched": {"relaxations by the learned potential": 132, "constitutions ranked by DFT": 2, "forms that DFT began to relax": 2}, "its_clusters_with_outer_waters": [{"hydrogen_bonds_given_to_the_outer_waters": 1, "hydrogen_bonds_taken_from_them": 3, "ωB97M-V_charge_on_them_e": -0.1, "ωB97M-V_chemical_potential_less_that_with_no_outer_waters_kJ_per_mol": 20.5}, {"hydrogen_bonds_given_to_the_outer_waters": 1, "hydrogen_bonds_taken_from_them": 3, "ωB97M-V_charge_on_them_e": -0.1, "ωB97M-V_chemical_potential_less_that_with_no_outer_waters_kJ_per_mol": 21.4}, {"hydrogen_bonds_given_to_the_outer_waters": 1, "hydrogen_bonds_taken_from_them": 2, "ωB97M-V_charge_on_them_e": -0.1, "ωB97M-V_chemical_potential_less_that_with_no_outer_waters_kJ_per_mol": 20.8}]}, {"species": "[Bi(C₂H₃N₃)(H₂O)₇]³⁺", "spin": "singlet", "coordination_number": 8, "shape": "square antiprismatic", "bonds_to_the_centre": [{"donor": "ring N (like atom 1) of C₂H₃N₃", "B3LYP-D4_lengths_Å": [2.473], "ωB97M-V_bond_orders": [0.36]}, {"donor": "H₂O", "B3LYP-D4_lengths_Å": [2.508, 2.514, 2.525, 2.525, 2.535, 2.574, 2.602], "ωB97M-V_bond_orders": [0.24, 0.24, 0.23, 0.23, 0.22, 0.2, 0.19]}], "ωB97M-V_charges_e": {"Bi": 1.81, "C₂H₃N₃": 0.3, "H₂O, on average": 0.13}, "the_ligands'_movable_protons_are_on": {"ring N (like atom 3)": 1}, "most_positive_proton": {"on": "O", "ωB97M-V_charge_e": 0.434, "B3LYP-D4_bond_length_Å": 0.972}, "ωB97M-V_levels_eV": {"highest filled": -10.838, "lowest empty": 0.346}, "ωB97M-V_dipole_D": 4.91, "ωB97M-V_SMD_solvation_energy_kJ_per_mol": -1697.3, "B3LYP-D4_zero_point_energy_kJ_per_mol": 607.5, "symmetry_number": 1, "searched": {"relaxations by the learned potential": 528, "constitutions ranked by DFT": 88, "forms that DFT began to relax": 11}, "other_forms": [{"form": "[Bi(C₂H₃N₃)(H₂O)₈]³⁺", "spin": "singlet", "shape": "capped square antiprismatic", "donors": {"ring N (like atom 1) of C₂H₃N₃": 1, "H₂O": 8}, "the_ligands'_movable_protons_are_on": {"ring N (like atom 3)": 1}, "free_energy_above_it_with_no_outer_waters_kJ_per_mol": {"ωB97M-V": 14.3, "PBE0-D3(BJ)": 19.0, "r²SCAN-D4": 13.5, "LC-ωPBE-D3(BJ)": 20.4}}, {"form": "[Bi(C₂H₃N₃)(H₂O)₆]³⁺", "spin": "singlet", "shape": "pentagonal bipyramidal", "donors": {"ring N (like atom 3) of C₂H₃N₃": 1, "H₂O": 6}, "the_ligands'_movable_protons_are_on": {"ring N (like atom 1)": 1}, "free_energy_above_it_with_no_outer_waters_kJ_per_mol": {"ωB97M-V": 12.5, "PBE0-D3(BJ)": 13.3, "r²SCAN-D4": 18.3, "LC-ωPBE-D3(BJ)": 8.6}}], "B3LYP-D4_harmonic_wavenumbers_cm⁻¹": "23i 17i 38 50 58 60 72 75 84 90 96 99 103 110 116 125 140 145 156 158 166 176 188 206 210 224 237 240 244 294 388 393 419 424 432 446 478 498 511 539 545 559 581 617 628 688 700 849 882 906 981 994 1074 1126 1157 1231 1349 1441 1542 1559 1568 1569 1572 1574 1576 1578 1593 3287 3299 3307 3570 3735 3736 3736 3741 3744 3745 3785 3813 3816 3817 3820 3824 3825", "B3LYP-D4_atoms_Å": "Bi 0.000 0.000 0.000; C 0.045 -3.306 -1.096; N 0.015 -4.025 -2.238; C -0.003 -3.129 -3.261; N 0.012 -1.911 -2.776; N 0.044 -2.028 -1.415; H 0.066 -3.723 -0.092; H -0.027 -3.401 -4.315; O -0.708 2.475 0.023; O 0.429 1.038 2.347; O 1.546 -1.603 1.210; O 2.361 0.747 -0.397; O 0.244 0.729 -2.394; O -2.363 -0.038 -0.888; O -1.378 -1.530 1.462; H 0.010 -5.044 -2.315; H -0.771 2.859 -0.867; H -0.075 3.037 0.499; H 0.558 0.355 3.026; H -0.315 1.576 2.665; H 1.274 -1.756 2.130; H 2.463 -1.285 1.262; H 2.403 1.428 -1.090; H 2.766 1.147 0.392; H 0.127 -0.114 -2.906; H -0.488 1.309 -2.661; H -2.378 0.012 -1.859; H -2.861 0.741 -0.585; H -2.328 -1.439 1.277; H -1.275 -1.325 2.407", "forms_compared_with_outer_waters": {"about": "Each is from its own search, and as DFT left it. Their free energies are by ωB97M-V and the learned potential's vibrations, and are unsure by about 10 kJ/mol. ", "forms": [{"form": "[Bi(C₂H₃N₃)(H₂O)₇]³⁺", "spin": "singlet", "shape": "dodecahedral", "donors": {"ring N (like atom 1) of C₂H₃N₃": 1, "H₂O": 7}, "the_ligands'_movable_protons_are_on": {"ring N (like atom 3)": 1}, "free_energy_kJ_per_mol": 0}, {"form": "[Bi(C₂H₃N₃)(H₂O)₈]³⁺", "spin": "singlet", "shape": "capped square antiprismatic", "donors": {"ring N (like atom 1) of C₂H₃N₃": 1, "H₂O": 8}, "the_ligands'_movable_protons_are_on": {"ring N (like atom 3)": 1}, "free_energy_kJ_per_mol": 11}]}, "its_clusters_with_outer_waters": [{"hydrogen_bonds_given_to_the_outer_waters": 13, "hydrogen_bonds_taken_from_them": 5, "ωB97M-V_charge_on_them_e": 0.63, "B3LYP-D4_bonds_to_the_centre_Å": {"ring N (like atom 1) of C₂H₃N₃": [2.569], "H₂O": [2.438, 2.456, 2.544, 2.559, 2.575, 2.598, 2.62]}, "ωB97M-V_chemical_potential_less_that_with_no_outer_waters_kJ_per_mol": -25.4}], "the_first_cluster's_B3LYP-D4_atoms_Å": "Bi 0.000 0.000 0.000; C 0.923 -3.170 -1.456; N 0.652 -3.923 -2.546; C -0.189 -3.181 -3.311; N -0.426 -2.029 -2.726; N 0.280 -2.026 -1.554; H 1.571 -3.475 -0.639; H -0.596 -3.507 -4.266; O -0.594 2.474 0.013; O 1.497 1.193 1.699; O 0.774 -1.838 1.433; O 2.305 0.161 -0.775; O -0.461 0.662 -2.446; O -2.298 -1.114 -0.587; O -1.720 0.400 1.905; H 1.011 -4.884 -2.753; H -1.167 2.702 -0.750; H 0.243 2.994 -0.051; H 0.978 1.421 2.510; H 1.748 2.046 1.267; H 0.703 -1.632 2.402; H 1.733 -1.997 1.228; H 2.385 0.264 -1.754; H 2.802 -0.640 -0.481; H -0.705 -0.203 -2.857; H -1.265 1.239 -2.445; H -2.332 -1.314 -1.538; H -2.996 -0.434 -0.416; H -2.000 -0.434 2.361; H -1.273 0.925 2.609; O -3.733 1.050 0.164; H -3.121 1.016 0.937; H -4.633 1.082 0.523; O -2.526 2.333 -1.944; H -3.123 1.948 -1.260; H -3.059 2.939 -2.479; O 3.352 -1.877 0.685; H 3.716 -1.299 1.405; H 3.964 -2.620 0.572; O -0.074 1.369 3.875; H -0.086 1.950 4.650; H 0.095 0.450 4.195; O 1.924 3.463 0.218; H 2.440 3.415 -0.631; H 2.101 4.338 0.594; O 3.204 3.308 -2.163; H 2.852 2.517 -2.634; H 4.158 3.152 -2.087; O -2.269 -1.930 3.220; H -2.148 -2.575 2.473; H -3.106 -2.152 3.655; O -1.609 -3.332 1.007; H -1.974 -2.663 0.391; H -0.679 -3.043 1.109; O 3.788 -0.060 2.613; H 4.533 0.554 2.524; H 2.997 0.446 2.308; O 2.092 1.048 -3.304; H 2.278 0.677 -4.179; H 1.114 1.010 -3.182; O 0.247 -1.323 4.052; H 0.650 -1.876 4.738; H -0.686 -1.634 3.957; O 1.622 -6.474 -3.041; H 0.930 -7.155 -3.054; H 2.085 -6.577 -3.887"}], "run_times": ["a search by a learned potential (OrbMol-v2, with a cheap continuum), with single points by B3LYP-D4 in C-PCM water in PySCF, 4 runs (3 to 33 atoms): 18 to 888 s each on 8 vCPUs (AMD EPYC).", "relaxation of the likeliest forms by B3LYP-D4 in C-PCM water, in PySCF (28 atoms): 1,050 s on 8 vCPUs (AMD EPYC).", "a search by a learned potential (OrbMol-v2, with a cheap continuum), with single points and forces by B3LYP-D4 in C-PCM water in PySCF, 3 runs (28 to 33 atoms): 463 to 1,399 s each on 8 vCPUs (AMD EPYC, Intel Xeon).", "relaxation of the likeliest forms by B3LYP-D4 in C-PCM water, in PySCF, 2 runs (3 to 8 atoms): 17 to 44 s each on 4 vCPUs (AMD EPYC).", "vibrations by B3LYP-D4 in C-PCM water, in PySCF, 2 runs (3 to 8 atoms): 5 to 62 s each on 4 vCPUs (AMD EPYC).", "def2-TZVPD single points in PySCF, in four functionals in SMD water, and in ωB97M-V also in C-PCM and a vacuum, 8 runs (3 to 28 atoms): 11 to 1,116 s each on 4 vCPUs (AMD EPYC, Intel Xeon).", "vibrations by B3LYP-D4 in C-PCM water, in PySCF, 5 runs (22 to 30 atoms): 353 to 1,647 s each on 16 vCPUs (AMD EPYC, Intel Xeon).", "a search of outer waters by a learned potential (OrbMol-v2, with a cheap continuum), 9 runs (44 to 69 atoms): 694 to 1,937 s each on 32 vCPUs (AMD EPYC, Intel Xeon).", "relaxation with outer waters by B3LYP-D4 in C-PCM water, in PySCF, 7 runs (44 to 64 atoms): 395 to 1,197 s each on 16 vCPUs (AMD EPYC, Intel Xeon).", "def2-TZVPD single points in PySCF, in three functionals in SMD water, 6 runs (61 to 69 atoms): 803 to 1,813 s each on 32 vCPUs (AMD EPYC, Intel Xeon).", "vibrations with outer waters by B3LYP-D4 in C-PCM water, in PySCF, 13 runs (44 to 66 atoms): 1,163 to 4,005 s each on 32 vCPUs (AMD EPYC, Intel Xeon).", "def2-TZVPD single points in PySCF, in three functionals in SMD water, 3 runs (44 atoms): 509 to 604 s each on 16 vCPUs (AMD EPYC).", "relaxation of the likeliest forms by B3LYP-D4 in C-PCM water, in PySCF, 2 runs (33 atoms): 376 to 1,271 s each on 16 vCPUs (AMD EPYC).", "def2-TZVPD single points in PySCF, in four functionals in SMD water, and in ωB97M-V also in C-PCM and a vacuum, 4 runs (30 to 33 atoms): 860 to 1,333 s each on 8 vCPUs (AMD EPYC).", "vibrations by B3LYP-D4 in C-PCM water, in PySCF (33 atoms): 1,165 s on 32 vCPUs (AMD EPYC).", "relaxation with outer waters by B3LYP-D4 in C-PCM water, in PySCF, 2 runs (66 to 69 atoms): 941 to 1,556 s each on 32 vCPUs (AMD EPYC)."]}